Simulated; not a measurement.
{"formula": "HfZr3O8", "space_group": "P-1", "property": "band gap's change with temperature", "method": {"name": "the non-adiabatic theory of Allen, Heine and Cardona, with r²SCAN's electrons and harmonic phonons from displaced atoms in a supercell", "program": "VASP 6.6.1, with our DFT code for the Born charges and the electronic permittivity; UPET 0.3.1 for the learned potentials; phonopy 4.13.0 to test the phonons; and our own scripts for the force constants, the longest polar waves and Fröhlich's estimate", "known_error": "In our tests on tetrahedral group IV, III–V and II–VI semiconductors, 12 slopes near 300 K were typically 12% off measurement, mostly too gentle, and 15 zero-point shifts 40% off (most against the values in Miglio et al., arXiv:2011.12765), mostly too large in size, but other crystals may err far more: in LiH the method missed nearly all of the gap's measured fall from 0 to 300 K."}, "notes": ["Each shift, and each change of the cell, is from the static crystal, whose atoms are at rest. A band edge's shift is positive upward in energy. The edges' wave vectors are the ground state's, and a real or warm crystal may order its valleys otherwise. Excitons, spin–orbit coupling and the phonons' anharmonicity are left out.", "The phonons were calculated in one supercell, of 96 atoms and with one wave vector for its electrons, and interpolated to a mesh of 16×14×8, with a correction for longer polar waves.", "A broadening of the levels by 20 meV leaves the polar phonons' part of the slope unsure by about 20%, and usually too steep.", "With Hf, spin–orbit coupling can change an edge and its shift.", "Fröhlich's binding, αħω, is what the field of the polar phonons alone would give a carrier at its band edge, and is only for comparison. Its mass is the square of the mean of √m over directions and over the edge's bands, a polar phonon's energy from the edge.", "A band edge's k is in the reciprocal vectors of the cell that is given.", "The remaining notes are on the crystal's structure and ground state.", "The gap in r²SCAN is typically 20 to 30% too narrow, by our tests."], "caution": "Some of these results are doubtful; see the notes after them.", "structure": {"cell": {"a": 5.144, "b": 5.322, "c": 10.43, "alpha": 89.94, "beta": 89.92, "gamma": 80.59}, "sites": [["Hf", "2i", 0.2236, 0.2091, 0.2291], ["Zr", "2i", 0.2233, 0.2091, 0.7292], ["Zr", "2i", 0.2245, 0.7098, 0.021], ["Zr", "2i", 0.224, 0.7095, 0.5214], ["O", "2i", 0.0488, 0.9766, 0.8782], ["O", "2i", 0.0497, 0.4786, 0.8709], ["O", "2i", 0.052, 0.9795, 0.3781], ["O", "2i", 0.0527, 0.4774, 0.3706], ["O", "2i", 0.4295, 0.3435, 0.583], ["O", "2i", 0.4305, 0.3447, 0.0842], ["O", "2i", 0.4308, 0.8467, 0.1667], ["O", "2i", 0.4322, 0.8427, 0.6669]], "relaxed_in": "r²SCAN", "starting_structure": "an ordered model of a disordered alloy, made by putting other elements into a structure from the Materials Project or the Crystallography Open Database and relaxing it with the learned potential PET-OMat"}, "values": {"slope_at_300_K_meV_per_K": null, "zero_point_shift_meV": null, "shift_at_300_K_meV": null, "change_from_0_to_300_K_meV": null, "band_gap_at_300_K_in_r²SCAN_eV": null, "by_vibrations_at_a_fixed_lattice": {"slope_at_300_K_meV_per_K": -0.45, "zero_point_shift_meV": -489, "shift_at_300_K_meV": -553}, "valence_edge_at_a_fixed_lattice": {"at": "Γ", "slope_at_300_K_meV_per_K": 0.33, "zero_point_shift_meV": 268, "shift_at_300_K_meV": 320}, "conduction_edge_at_a_fixed_lattice": {"at": "the zone-boundary point k = (0.5, 0, 0)", "slope_at_300_K_meV_per_K": -0.12, "zero_point_shift_meV": -222, "shift_at_300_K_meV": -234}, "frohlich_coupling": {"hole": 3.4, "electron": 2.9}, "frohlich_binding_meV": {"hole": 283, "electron": 242}, "frohlich_mass_m_e": {"hole": 2.8, "electron": 2.1}, "mean_electronic_permittivity": 4.8, "mean_static_permittivity": 19.1, "mean_polar_phonon_meV": 83, "mean_phonon_meV": 47, "rms_displacement_along_one_axis_pm": {"O": {"0 K": 5.3, "300 K": 7.2}, "Zr": {"0 K": 3.1, "300 K": 5.3}, "Hf": {"0 K": 2.6, "300 K": 5.2}}}, "ground_state": {"method": "r²SCAN", "program": "our DFT code", "energy_above_hull_meV_per_atom": 0, "band_gap_eV": 4.23, "band_gap_with_spin_orbit_eV": 4.23, "magnetic_order": "none"}, "notes_on_the_results": {"notes": ["The crystal distorts, or has imaginary modes at rest or under a slight strain, in the learned potential PET-OMAD, which relaxes the structure in place of DFT.", "The thermal expansion is left out, since in the learned potential PET-MAD, which relaxes the structure in place of DFT, the crystal's phonons, averaged over its pulls and pushes, have an imaginary mode of 45i cm⁻¹.", "It may be unstable, or turn so under a slight strain, but a potential can also invent such a mode.", "Without the expansion there are no totals, and the values at a fixed lattice aren't those of a real crystal.", "Halving that mesh moves the shifts at 0 and 300 K by 0 and 2 meV, and the slope by 0.02 meV/K.", "In VASP's runs for the vibrations, the gap between the wave vectors of the ground state's edges is 4.20 eV before any shift."]}, "run_times": {"this_property": ["Our DFT code, r²SCAN single point (24 atoms, 40 k-points): 23 s on 4 vCPUs (AMD EPYC).", "Our DFT code, r²SCAN DFPT permittivity and Born charges with their ground state (24 atoms, 40 k-points, further k-points of its own for the field's response): 32 s on 16 vCPUs (AMD EPYC).", "The learned potential PET-OMAD, relaxation, and quasi-harmonic phonons in supercells (24-atom unit cell): 3.0 min on 16 vCPUs (Intel Xeon).", "The learned potential PET-MAD, relaxation, and quasi-harmonic phonons in supercells (24-atom unit cell): 4.3 min on 16 vCPUs (Intel Xeon)."]}}